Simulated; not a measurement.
{"formula": "Sr4MnFe3O12", "space_group": "Im-3m", "property": "electric field gradients and quadrupole couplings", "method": {"name": "r²SCAN+U (U = 1.7 eV on Mn and 2.5 eV on Fe)", "program": "dft", "known_error": "In our tests on 74 crystals, none a known magnet or with a U, 83 quadrupole couplings lay typically 10% from the measured ones, but small ones can be far off, and in four salts with nearly degenerate d orbitals Fe's Mössbauer splittings were mostly 1.6 to 3 times too large."}, "notes": ["The gradients are for atoms at rest. Vzz is the tensor's principal value of largest size. A coupling is the size of eQVzz/h, for the isotope's tabulated quadrupole moment Q (Stone, IAEA, INDC(NDS)-0833, 2021). A site's number counts its element's sites in the structure's order.", "The gradients are those of the magnetic state, whose order, uneven filling of the orbitals or slight distortion can give a site a gradient or an asymmetry that the structure's symmetry forbids. Where it makes a site's atoms differ, the largest is given. An NQR line leaves out the hyperfine field of that order, which would split it.", "The remaining notes are on the crystal's structure and ground state.", "r²SCAN+U can choose the wrong magnetic order, or give one to a crystal that really has none."], "caution": "Some of these results are doubtful; see the notes after them.", "structure": {"cell": {"a": 7.687}, "sites": [["Sr", "8c", 0.25, 0.25, 0.25], ["Mn", "2a", 0, 0, 0], ["Fe", "6b", 0, 0.5, 0.5], ["O", "12d", 0.25, 0, 0.5], ["O", "12e", 0.2494, 0, 0]], "relaxed_in": "r²SCAN+U (U = 1.7 eV on Mn and 2.5 eV on Fe)", "starting_structure": "a calculated one from the Alexandria database"}, "values": {"sites": {"Sr": {"Vzz_1e21_V_per_m2": -0.35, "asymmetry": 0.0, "isotope": "87Sr", "quadrupole_coupling_size_MHz": 2.59, "highest_NQR_line_MHz": 0.432}, "Mn": {"Vzz_1e21_V_per_m2": 0.0}, "Fe": {"Vzz_1e21_V_per_m2": -0.8, "asymmetry": 0.0}, "O1": {"Vzz_1e21_V_per_m2": 13.3, "asymmetry": 0.0, "Vzz_axis": "along ⟨100⟩ (towards a neighbouring Fe)", "isotope": "17O", "quadrupole_coupling_size_MHz": 8.25, "highest_NQR_line_MHz": 2.47}, "O2": {"Vzz_1e21_V_per_m2": 12.4, "asymmetry": 0.0, "Vzz_axis": "along ⟨100⟩ (along its bonds to Fe and Mn)", "isotope": "17O", "quadrupole_coupling_size_MHz": 7.7, "highest_NQR_line_MHz": 2.31}}}, "ground_state": {"method": "r²SCAN+U", "program": "dft", "energy_above_hull_meV_per_atom": 13, "magnetic_order": "ferromagnetic"}, "notes_on_the_results": {"notes": ["By Löwdin's projections, O1's p orbital along the axis of Vzz holds 1.47 electrons, and the two across it 1.76 each on average; O2's p orbital along the axis of Vzz holds 1.48 electrons, and the two across it 1.75 each on average. These counts move charge from anions to cations, so they compare only between sites with like neighbours, and to about 0.03 electron. In our tests such counts followed large changes of a gradient, but not always those of about 10%.", "At Sr and Fe, a coarser mesh of k-points may change the gradient by up to a quarter, or by 0.04 × 10²¹ V/m² where it is small.", "The remaining notes are on the crystal's structure and ground state.", "The electrons with a U may settle in several states, and this is the lowest that a search found in this cell.", "The crystal comes out as a metal with its U, which suits insulators: a U favours moments, and an order of charges or orbitals that would open a gap can be missed."]}, "run_times": {"this_property": ["r²SCAN+U single point with electric field gradients, 2 runs (20 atoms, spin-polarised): 21 s (8×8×8 k-mesh) and 29 s (10×10×10 k-mesh) on 16 vCPUs (AMD EPYC).", "r²SCAN+U single point (20 atoms, 8×8×8 k-mesh, spin-polarised): 29 s on 16 vCPUs (AMD EPYC).", "Together these used 21 vCPU-minutes."]}}